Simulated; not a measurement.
{"material": "amorphous SiO₂/largely crystalline HfO₂ with an oxide layer of 50% Sc and 50% Tc", "family": "dipole layers between amorphous silica and largely crystalline hafnia", "design": {"dopant": "Sc", "codopant": "Tc", "share": 50}, "added_cations_1e14_per_cm2": {"Sc": 3.63, "Tc": 3.63}, "method": "Learned potentials made this structure. NEP89 quenched the two films, and PET-MAD relaxed them, and then, with every mass set to 25 u, melted the middle of the stack at 5000 K, held it at 3200 K for 4.5 ps, cooled it to 1400 K in 9 ps and then to 100 K, and relaxed it. r²SCAN at 500 eV (PAW, Γ point, dipole correction) then relaxed it for up to 12 steps, towards 0.12 eV/Å. Atoms tagged 0 stayed where the potentials put them, and those tagged 2 moved as one body. The undoped stacks' and crystalline oxides' values were calculated beforehand in the DFT code, with the same PAW files. A threshold shift is the vacuum step of a blank, which is the same stack with a layer of HfO₂, less this stack's. In trials with Tc alone, no chain of bonds joined the silica to the hafnia in 8 of 11 cells. The shift of such a cell is that of two separate faces with the oxide between them, and not of a bonded gate stack.", "check_against_measurements": "This method missed its check: for six elements, differences between mean shifts were 0.32 V off, where 0.25 was allowed and predicting no change gives 0.44. That supports a large change's direction, and not its size. The other quantities are unchecked. Measured with Sc alone, in other stacks: −0.05 V for a whole film of its oxide, with fixed charge taken out (Adachi et al., ECS Transactions 11(4), 157, 2007). No measured shift was compared for Tc.", "limits": "There is no silicon channel, gate metal or fixed charge, and the layer was put at the interface by hand. The potentials have no explicit long-range electrostatics. PET-MAD's energies favour large dipoles more than r²SCAN's do, so it probably exaggerates differences between layers. The slab's free faces can set its gap. The melt's height is fixed by an assumed volume for each oxide, which the added thickness mostly repeats.", "note": "This is one small glass. Its step scatters from glass to glass by 0.6 to 1.2 V, depending on the layer, so only the mean of many is a prediction. A state's shares are as the DFT code divides it among the atoms, and another division would give other shares.", "zero_of_the_shifts": "The blank only adds HfO₂ to HfO₂, which should shift nothing, yet its vacuum step lies 0.26 ± 0.05 V from that of the stack with no layer, for an unknown cause. So the zero of these shifts is unsure by about that much, and those from the blank were mostly more negative than the measured ones. This layer's mean shift is negative from the blank and positive from the stack with no layer, so the calculation doesn't show which way it moves a threshold.", "threshold_shift_of_all_cells_V": {"mean": -0.241, "standard_error": 0.084, "cells": 105, "mean_from_the_stack_with_no_layer": 0.039}, "r2SCAN": {"vacuum_step_hafnia_less_silica_eV": -1.7, "slab_gap_eV": 1.647, "highest_filled_state_shares": {"O": 0.94, "Si": 0.0, "Hf": 0.04, "Sc": 0.02, "Tc": 0.0}, "lowest_empty_state_shares": {"O": 0.49, "Si": 0.0, "Hf": 0.01, "Sc": 0.02, "Tc": 0.48}, "threshold_shift_V": -0.299, "largest_force_left_eV_per_angstrom": 1.45, "dopants": {"Sc": {"effective_coordination_number": 4.01, "oxygen_bond_angstrom": 2.008, "share_of_its_oxygens_on_Si": 0.29, "share_of_its_oxygens_on_Hf": 0.21}, "Tc": {"effective_coordination_number": 3.93, "oxygen_bond_angstrom": 1.72, "share_of_its_oxygens_on_Si": 0.0, "share_of_its_oxygens_on_Hf": 0.31}}, "Si_O_Si_bridges": 46, "oxygens_on_one_Si": 4, "O_O_bonds": 0}, "HSE06_on_that_structure": {"vacuum_step_hafnia_less_silica_eV": -1.766, "slab_gap_eV": 2.572}, "structure_from_the_learned_potentials": {"cell_angstrom": [10.5, 10.5, 31.0], "elements": "O O O O Si O O Si O O O Si O O Si O O Si O O O O O O O O O O Si O Si O Si O O Si O Si O O O O Si O Si O O Si O O Si Si Si O O Si O O O O O Si Si O Si Si O Si Si Si O O O O O O O O O O O Hf Hf O Hf Hf O O O O O O O O O O O O O Hf O Hf O Hf O O O Hf O O O O Hf O O O O O Hf O Hf O Hf Hf Hf Hf Hf Hf Hf Hf O O O Hf Hf O O Hf O O O Hf O Hf O Sc O Tc O Sc O O O O Tc O O O O O O O O O O Sc O Tc O Sc O Tc", "tags": "1011110101001111001100110100100110001000100101010101011100000001010010011121111122212121112221212222221212111222111122121121111121221222222211121111111111111111111111111111", "positions_angstrom": [[1.174, 2.046, 9.963], [8.316, 8.392, 5.664], [4.397, 3.247, 14.779], [10.417, 9.498, 11.996], [1.608, 2.25, 11.512], [0.312, 2.86, 12.252], [6.318, 6.711, 5.485], [4.231, 3.534, 10.679], [1.421, 1.264, 5.739], [6.5, 0.707, 10.522], [6.534, 1.057, 6.164], [5.37, 5.598, 6.177], [4.213, 9.896, 10.454], [4.158, 4.862, 9.704], [8.908, 8.998, 11.714], [8.238, 2.199, 11.954], [9.181, 1.003, 5.805], [1.27, 0.757, 9.036], [7.961, 10.085, 12.411], [8.985, 4.724, 12.47], [0.269, 9.429, 5.94], [5.67, 9.144, 5.972], [8.879, 7.536, 12.418], [3.454, 7.461, 9.415], [2.613, 5.385, 7.78], [6.815, 6.041, 12.138], [7.86, 4.992, 8.341], [8.038, 2.604, 7.522], [5.658, 6.942, 12.832], [3.978, 0.631, 5.94], [2.709, 4.539, 6.396], [8.966, 6.148, 10.294], [3.739, 8.374, 10.754], [3.137, 3.019, 6.693], [5.168, 0.045, 8.237], [8.206, 8.943, 8.564], [1.263, 9.896, 9.858], [0.126, 0.5, 6.323], [1.202, 4.577, 5.804], [2.591, 0.856, 8.109], [2.824, 3.304, 11.526], [9.595, 8.329, 7.985], [6.825, 8.054, 6.246], [4.817, 7.571, 11.62], [2.78, 1.459, 6.608], [4.422, 2.108, 9.84], [8.992, 4.563, 6.002], [8.408, 6.108, 11.832], [10.44, 6.802, 6.011], [5.371, 3.727, 11.774], [10.389, 5.257, 6.484], [1.395, 9.805, 11.48], [3.793, 6.082, 8.621], [4.714, 6.115, 13.916], [9.436, 3.635, 10.105], [7.175, 0.933, 11.995], [3.939, 5.173, 5.508], [8.042, 10.459, 7.998], [7.034, 8.044, 7.875], [0.086, 0.824, 7.935], [4.993, 6.322, 7.577], [9.786, 8.22, 6.37], [7.77, 4.099, 6.992], [8.376, 8.919, 10.165], [9.235, 4.966, 9.211], [5.064, 0.607, 9.762], [6.305, 4.276, 6.333], [5.329, 0.082, 6.614], [9.366, 3.325, 11.704], [7.97, 1.132, 6.887], [10.423, 5.112, 8.119], [2.416, 8.568, 11.705], [4.616, 3.645, 21.878], [9.845, 3.576, 21.881], [5.744, 7.076, 25.461], [9.814, 7.006, 21.82], [4.665, 1.983, 19.927], [9.789, 1.863, 19.822], [7.356, 8.858, 19.794], [9.842, 8.722, 19.918], [8.507, 1.825, 23.698], [1.787, 8.822, 25.087], [4.373, 0.073, 23.988], [2.083, 5.218, 19.875], [9.621, 3.575, 23.988], [6.0, 5.376, 21.333], [5.785, 5.32, 23.505], [9.576, 5.242, 19.881], [10.094, 0.08, 21.777], [7.111, 3.674, 21.126], [8.186, 7.071, 25.513], [2.934, 0.073, 25.512], [3.258, 5.323, 23.699], [8.058, 1.409, 16.123], [0.494, 7.075, 25.459], [2.178, 1.613, 20.267], [5.744, 3.572, 25.462], [0.537, 8.821, 23.502], [2.935, 3.572, 25.515], [1.786, 5.322, 25.087], [8.186, 0.072, 25.511], [7.039, 8.822, 25.088], [8.683, 7.401, 17.822], [1.787, 1.82, 25.087], [1.803, 7.007, 21.584], [0.535, 5.323, 23.501], [2.172, 9.237, 20.35], [0.604, 8.682, 21.42], [4.581, 7.041, 21.799], [3.258, 1.824, 23.698], [8.509, 8.822, 23.698], [8.506, 5.324, 23.697], [8.51, 7.06, 20.089], [7.018, 3.552, 17.965], [1.832, 3.598, 21.756], [7.21, 0.045, 21.684], [8.185, 3.574, 25.515], [5.785, 1.815, 23.505], [3.248, 7.063, 20.227], [0.534, 1.814, 23.503], [3.256, 3.52, 20.369], [4.623, 0.075, 21.743], [7.038, 1.821, 25.089], [6.005, 8.827, 21.332], [3.597, 0.122, 19.927], [0.575, 5.249, 21.322], [0.526, 1.986, 21.4], [8.403, 3.433, 19.402], [4.372, 3.574, 23.991], [6.102, 1.85, 21.321], [2.935, 7.072, 25.512], [5.786, 8.82, 23.505], [4.6, 8.742, 19.814], [9.623, 0.074, 23.986], [7.038, 5.322, 25.089], [3.258, 8.823, 23.698], [0.494, 3.575, 25.457], [4.373, 7.075, 23.988], [5.745, 0.074, 25.461], [0.494, 0.073, 25.459], [9.433, 3.524, 17.482], [8.602, 0.038, 20.153], [3.988, 3.476, 17.363], [9.623, 7.073, 23.986], [7.303, 3.897, 15.132], [5.938, 3.172, 13.543], [6.249, 8.067, 13.836], [3.894, 1.815, 16.572], [2.077, 6.022, 15.766], [5.708, 4.911, 18.111], [2.547, 1.584, 15.604], [7.147, 7.073, 21.646], [5.111, 6.064, 16.582], [6.452, 8.846, 16.887], [8.572, 3.006, 16.003], [9.814, 2.976, 14.88], [8.798, 10.245, 17.971], [3.538, 0.678, 17.91], [1.92, 0.736, 12.072], [6.984, 5.79, 19.47], [3.428, 8.491, 15.702], [4.534, 5.252, 19.822], [8.8, 8.938, 15.539], [5.257, 1.077, 15.93], [6.132, 1.309, 13.139], [5.376, 7.751, 15.494], [2.656, 7.373, 18.188], [2.185, 7.585, 16.531], [7.35, 1.577, 19.722], [3.928, 4.971, 15.349], [0.737, 8.408, 16.465], [8.191, 8.891, 17.085]]}, "structure_after_r2SCAN": {"cell_angstrom": [10.5, 10.5, 31.0], "elements": "O O O O Si O O Si O O O Si O O Si O O Si O O O O O O O O O O Si O Si O Si O O Si O Si O O O O Si O Si O O Si O O Si Si Si O O Si O O O O O Si Si O Si Si O Si Si Si O O O O O O O O O O O Hf Hf O Hf Hf O O O O O O O O O O O O O Hf O Hf O Hf O O O Hf O O O O Hf O O O O O Hf O Hf O Hf Hf Hf Hf Hf Hf Hf Hf O O O Hf Hf O O Hf O O O Hf O Hf O Sc O Tc O Sc O O O O Tc O O O O O O O O O O Sc O Tc O Sc O Tc", "tags": "1011110101001111001100110100100110001000100101010101011100000001010010011121111122212121112221212222221212111222111122121121111121221222222211121111111111111111111111111111", "positions_angstrom": [[1.188, 2.051, 9.963], [8.316, 8.392, 5.664], [4.345, 3.484, 14.787], [10.44, 9.355, 12.014], [1.547, 2.224, 11.528], [0.219, 2.814, 12.237], [6.318, 6.711, 5.485], [4.18, 3.562, 10.715], [1.421, 1.264, 5.739], [6.414, 0.694, 10.544], [6.534, 1.057, 6.164], [5.37, 5.598, 6.177], [4.0, 10.062, 10.351], [4.106, 4.925, 9.789], [8.89, 8.984, 11.711], [8.104, 2.256, 11.983], [9.181, 1.003, 5.805], [1.27, 0.757, 9.036], [8.008, 10.137, 12.386], [8.945, 4.744, 12.423], [0.269, 9.429, 5.94], [5.67, 9.144, 5.972], [8.756, 7.53, 12.425], [3.38, 7.502, 9.322], [2.613, 5.385, 7.78], [6.75, 6.018, 11.913], [7.86, 4.992, 8.341], [8.038, 2.604, 7.522], [5.579, 6.98, 12.484], [3.978, 0.631, 5.94], [2.709, 4.539, 6.396], [9.018, 6.166, 10.276], [3.723, 8.481, 10.592], [3.137, 3.019, 6.693], [5.168, 0.045, 8.237], [8.206, 8.943, 8.564], [1.214, 9.902, 9.871], [0.126, 0.5, 6.323], [1.202, 4.577, 5.804], [2.591, 0.856, 8.109], [2.769, 3.292, 11.594], [9.595, 8.329, 7.985], [6.825, 8.054, 6.246], [5.072, 7.856, 11.222], [2.78, 1.459, 6.608], [4.405, 2.198, 9.806], [8.992, 4.563, 6.002], [8.361, 6.112, 11.767], [10.44, 6.802, 6.011], [5.289, 3.71, 11.851], [10.389, 5.257, 6.484], [1.391, 9.759, 11.48], [3.793, 6.082, 8.621], [4.27, 6.271, 13.221], [9.385, 3.615, 10.091], [7.109, 0.921, 12.005], [3.939, 5.173, 5.508], [8.042, 10.459, 7.998], [7.034, 8.044, 7.875], [0.086, 0.824, 7.935], [4.993, 6.322, 7.577], [9.786, 8.22, 6.37], [7.77, 4.099, 6.992], [8.366, 8.918, 10.167], [9.235, 4.966, 9.211], [5.006, 0.678, 9.725], [6.305, 4.276, 6.333], [5.329, 0.082, 6.614], [9.282, 3.327, 11.685], [7.97, 1.132, 6.887], [10.423, 5.112, 8.119], [2.479, 8.56, 11.676], [3.604, 3.705, 21.369], [8.861, 3.645, 21.397], [4.738, 7.146, 24.982], [8.824, 7.115, 21.354], [3.691, 1.972, 19.464], [8.816, 1.919, 19.36], [6.366, 8.938, 19.338], [8.857, 8.822, 19.447], [7.5, 1.894, 23.22], [0.78, 8.891, 24.608], [3.366, 0.143, 23.509], [1.115, 5.328, 19.372], [8.614, 3.644, 23.509], [4.997, 5.45, 20.842], [4.778, 5.389, 23.026], [8.601, 5.362, 19.46], [9.107, 0.147, 21.31], [6.119, 3.757, 20.719], [7.179, 7.14, 25.034], [1.928, 0.142, 25.033], [2.251, 5.393, 23.221], [8.558, 1.603, 15.47], [-0.513, 7.144, 24.98], [1.193, 1.613, 19.794], [4.738, 3.642, 24.984], [-0.47, 8.89, 23.023], [1.928, 3.642, 25.036], [0.779, 5.392, 24.608], [7.179, 0.142, 25.032], [6.032, 8.891, 24.61], [7.773, 7.514, 17.393], [0.78, 1.89, 24.608], [0.813, 7.073, 21.122], [-0.472, 5.393, 23.022], [1.195, 9.196, 19.813], [-0.386, 8.749, 20.942], [3.571, 7.1, 21.315], [2.251, 1.893, 23.22], [7.502, 8.891, 23.219], [7.499, 5.393, 23.218], [7.523, 7.15, 19.636], [6.186, 3.687, 17.557], [0.853, 3.662, 21.179], [6.204, 0.112, 21.234], [7.179, 3.644, 25.036], [4.778, 1.884, 23.026], [2.249, 7.153, 19.745], [-0.472, 1.883, 23.024], [2.309, 3.586, 19.805], [3.601, 0.115, 21.295], [6.031, 1.89, 24.61], [5.018, 8.889, 20.869], [2.6, 0.144, 19.478], [-0.383, 5.33, 20.838], [-0.449, 2.053, 20.916], [7.435, 3.53, 19.044], [3.365, 3.643, 23.512], [5.101, 1.92, 20.873], [1.928, 7.142, 25.034], [4.779, 8.89, 23.026], [3.64, 8.801, 19.344], [8.616, 0.143, 23.507], [6.031, 5.392, 24.61], [2.251, 8.892, 23.219], [-0.512, 3.644, 24.978], [3.366, 7.144, 23.51], [4.738, 0.143, 24.982], [-0.513, 0.142, 24.98], [8.836, 3.758, 17.311], [7.602, 0.124, 19.712], [3.111, 3.396, 17.297], [8.616, 7.143, 23.507], [7.39, 4.015, 14.748], [5.881, 3.075, 13.593], [6.045, 7.934, 13.699], [3.328, 1.851, 16.388], [1.451, 5.875, 15.14], [4.793, 4.971, 17.583], [2.383, 1.743, 14.997], [6.15, 7.142, 21.189], [4.164, 6.088, 15.945], [5.538, 8.911, 16.381], [8.74, 3.287, 15.62], [10.22, 3.743, 14.893], [7.707, 10.42, 17.532], [2.613, 0.588, 17.424], [1.842, 0.712, 12.092], [6.009, 5.875, 19.008], [2.6, 8.45, 15.067], [3.579, 5.306, 19.308], [8.019, 9.088, 15.186], [4.904, 1.313, 16.145], [6.05, 1.204, 13.163], [4.623, 7.763, 14.964], [1.893, 7.322, 17.578], [1.472, 7.428, 15.907], [6.375, 1.683, 19.314], [3.32, 5.02, 14.41], [-0.048, 8.093, 15.798], [7.27, 8.999, 16.656]]}, "run_times": ["melt and quench of 2 cells with the learned potential PET-MAD, 64 runs (172 atoms): 2,296 to 7,483 s each on 4 vCPUs (AMD EPYC, Intel Xeon).", "r²SCAN relaxation, 128 runs (172 atoms): 174 to 1,281 s each on 16 vCPUs (AMD EPYC, Intel Xeon).", "HSE06 single point, 4 runs (172 atoms): 741 to 2,002 s each on 16 vCPUs (AMD EPYC, Intel Xeon)."]}